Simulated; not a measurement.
{"formula": "SrNiRhSi2", "space_group": "I-4m2", "property": "electric field gradients and quadrupole couplings", "method": {"name": "r²SCAN", "program": "dft", "known_error": "In our tests on 74 crystals, none a known magnet or with a U, 83 quadrupole couplings lay typically 10% from the measured ones, but small ones can be far off, and in four salts with nearly degenerate d orbitals Fe's Mössbauer splittings were mostly 1.6 to 3 times too large."}, "caution": "Some of these results are doubtful; see the notes after them.", "values": {"sites": null}, "structure": {"cell": {"a": 4.08, "c": 10.391}, "sites": [["Sr", "2a", 0, 0, 0], ["Ni", "2c", 0, 0.5, 0.25], ["Rh", "2d", 0, 0.5, 0.75], ["Si", "4e", 0, 0, 0.3633]], "relaxed_in": "r²SCAN", "starting_structure": "a calculated one from the Alexandria database"}, "ground_state": {"method": "r²SCAN", "program": "dft", "energy_above_hull_meV_per_atom": 58, "magnetic_order": "ferromagnetic", "kind_of_order_is_decided_in_this_method": false}, "notes_on_the_results": {"notes": ["The run for the nuclei lost most of the crystal's weak moments, so its values aren't those of the magnetic state.", "The gradients are for atoms at rest. Vzz is the tensor's principal value of largest size, in 10²¹ V/m², and η its asymmetry. C_Q is the size of eQVzz/h, for ⁶¹Ni, which has spin 3/2 and Q = +162 mb (Stone, IAEA, INDC(NDS)-0833, 2021). None is given as a value, since a gradient at Ni didn't settle.", "The gradient at Ni didn't settle, since its Vzz of about +0.09 changes by 0.53 on a coarser mesh of k-points.", "Vzz at other sites: Sr −3.18, Rh −3.88, Si +2.74.", "At another element's site that isn't called unsure, a coarser mesh of k-points may change the gradient by up to a quarter, or by 0.04 × 10²¹ V/m² where it is small.", "The remaining notes are on the crystal's structure and ground state.", "The magnetic order is undecided, since the lowest states are too close to rank with confidence. DFT often gives a metal weak moments that the real one lacks, so this one's may not be real."]}, "run_times": {"this_property": ["r²SCAN single point with electric field gradients, 2 runs (10 atoms, spin-polarised): 2.4 min (1,152 k-points) and 11 min (2,304 k-points) on 16 vCPUs (AMD EPYC)."]}}